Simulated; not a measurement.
{"formula": "RbPF6", "space_group": "R-3m", "property": "band gap", "method": {"name": "HSE06, without phonons or spin–orbit coupling, but for the values that name the coupling", "program": "dft"}, "notes": ["Coordinates of k are in the reciprocal axes of the conventional cell."], "caution": "The crystal's structure or ground state is in some doubt; see the notes after the results.", "structure": {"cell": {"a": 5.33, "c": 14.421}, "sites": [["Rb", "3a", 0, 0, 0], ["P", "3b", 0, 0, 0.5], ["F", "18h", 0.1431, 0.8569, 0.4353]], "relaxed_in": "r²SCAN", "starting_structure": "a calculated one from the Alexandria database"}, "values": {"band_gap_eV": 9.96, "gap_type": "indirect", "valence_top_at": "zone-boundary point k = (0, 0, 1.5)", "conduction_bottom_at": "Γ", "least_direct_gap_eV": 10.05, "least_direct_gap_at": "Γ", "band_gap_with_spin_orbit_eV": 9.95}, "ground_state": {"method": "r²SCAN", "program": "dft", "energy_above_hull_meV_per_atom": 6, "band_gap_eV": 8.52, "magnetic_order": "none"}, "notes_on_the_results": {"notes": ["The gap with spin–orbit coupling is HSE06's, less the 0.01 eV that the coupling takes from the gap in r²SCAN on this structure.", "The remaining notes are on the crystal's structure and ground state.", "The crystal lies 6 meV per atom above another structure of this formula, one built by analogy with a form of KPF₆, in space group R-3."], "on_the_method": {"known_error": "In our tests on 19 halides to which it gave over 6 eV, HSE06 was 2 eV narrower than the measured gap on average."}}, "run_times": {"this_property": ["HSE06 single point with band energies (8 atoms, 50 k-points, bands at 2 k-points): 11 s on 16 vCPUs (Intel Xeon).", "r²SCAN+SOC single point with band energies (8 atoms, 108 k-points, with a search for the band edges over many further k-points): 10 s on 16 vCPUs (Intel Xeon).", "Together these used 5.6 vCPU-minutes.", "Of these, the runs added for a study of the band edges with spin–orbit coupling (methods run: r²SCAN+SOC) used 2.7 vCPU-minutes.", "A calculation may also rest on runs that weren't added for it."]}}